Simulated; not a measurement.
{"formula": "Cd4As2Br3", "space_group": "Pa-3", "property": "relaxed structure and ground state", "method": {"name": "r²SCAN", "program": "dft", "in_general": "The crystal is relaxed with density functional theory in a plane-wave PAW code, using r²SCAN, a meta-GGA functional, with spin. DFT starts from a learned potential's guess (PET-MAD or PET-OMat) where that lies near the starting structure, and from the starting structure too where the guess goes far. A few collinear magnetic orders are tried wherever a moment survives, and the relaxation keeps the starting symmetry unless such an order lowers it. All this is at 0 K, for perfectly ordered crystals, without zero-point energy, spin–orbit coupling, a Hubbard U or long-range dispersion forces."}, "structure": {"cell": {"a": 12.745}, "sites": [["Cd", "8c", 0.2209, 0.2209, 0.2209], ["Cd", "24d", 0.013, 0.749, 0.4706], ["As", "8c", 0.1044, 0.1044, 0.1044], ["As", "8c", 0.4455, 0.4455, 0.4455], ["Br", "24d", 0.0694, 0.7344, 0.6851]], "relaxed_in": "r²SCAN", "starting_structure": "a measured one from the Crystallography Open Database", "before_relaxation": {"space_group": "Pa-3", "cell": {"a": 12.625}, "sites": [["Cd", "8c", 0.2197, 0.2197, 0.2197], ["Cd", "24d", 0.0124, 0.7491, 0.4737], ["As", "8c", 0.1024, 0.1024, 0.1024], ["As", "8c", 0.4452, 0.4452, 0.4452], ["Br", "24d", 0.0683, 0.738, 0.6875]]}}, "values": {"volume_Å3_per_atom": 28.75, "density_g_per_cm3": 5.38, "formation_energy_eV_per_atom": -0.64, "cohesive_energy_eV_per_atom": 2.2, "band_gap_eV": 1.46, "least_direct_gap_eV": 1.46, "magnetic_order": "none"}, "measured": ["Measured at 150 K: a = 12.625 Å (Kars et al., Acta Crystallographica E, 2014; COD 2239407). The relaxed volume is 2.9% larger. In the measured cell, the relaxed fractional coordinates put every atom within 0.06 Å of its measured place."], "notes_on_the_results": {"notes": ["Relaxed Cd₄As₂Br₃: space group Pa-3, 72 atoms in the primitive cell, 28.75 Å³ per atom, 5.38 g/cm³", "Neighbours: Cd1 has 1 As at 2.57 Å and 3 Br at 2.77 Å [CdAsBr₃, with angles of 90 and 126°]. Cd2 has 2 As at 2.56 and 2.58 Å and 2 Br at 2.83 and 2.98 Å [CdAs₂Br₂, with angles of 85 to 141°]. As1 has 4 Cd (3 at 2.56 and 1 at 2.57 Å). As2 has 1 As at 2.40 Å and 3 Cd at 2.58 Å. Br has 3 Cd (1 at 2.77, 1 at 2.83 and 1 at 2.98 Å). The shortest Cd–Cd distance is 3.87 Å.", "Formation energy: −0.640 eV per atom, from hcp Cd (space group P6_3/mmc), black As (space group Cmce, not its usual form) and solid Br₂ (space group Cmce).", "Magnetism: no moments survive from a start with parallel spins.", "Band gap (r²SCAN): 1.46 eV, direct, at Γ."]}, "run_times": {"this_calculation": ["The learned potential PET-MAD, first guess at the structure, which DFT may not use (72 atoms): 17 s on 4 vCPUs (AMD EPYC).", "r²SCAN single point, 2 runs (72 atoms): 33 s (4 k-points, spin-polarised) and 35 s (3×3×3 k-mesh) on 16 vCPUs (Intel Xeon).", "r²SCAN relaxation (72 atoms, 4 k-points, 4 steps): 50 s on 16 vCPUs (Intel Xeon).", "r²SCAN single point with band energies, 2 runs (72 atoms, 4 k-points): 17 s (bands at 2 k-points) and 39 s (bands at 6 k-points) on 16 vCPUs (AMD EPYC).", "Together these used 48 vCPU-minutes."]}}